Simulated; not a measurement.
{"series": "The residual resistivity of Cu (fcc) with Ti on sites of Cu", "what_changes": "their number", "about": "These values are gathered from the members' own records, and the series may have further members that aren't given here. A pair of members is compared in the methods that have both. The methods disagree on it if two put it in opposite orders, each by more than any stated margin, and it's otherwise too close to tell if one is within that margin. Signs are counted likewise. A percentage is null where the mean size is within the margin. Agreement between methods doesn't show that they're right.", "quantities": [{"quantity": "the residual resistivity, in µΩ·cm", "methods_and_checks": ["The Kubo–Greenwood formula on plane-wave DFT in VASP, with our own extrapolation from an added scattering rate η to none, in three random supercells of about 200 sites, with their atoms at rest after relaxations by a learned potential and then PBEsol. The cells' scatter leaves a value unsure by several per cent or more, in all the methods alike, so close members' order is unsure. We didn't calculate whether a crystal would hold so much disorder. We compared about 680 of our results with about 3 defects for each 100 sites, in PBEsol, with the dilute limit by another method and program, which they needn't match exactly. In hosts with ample carriers, about 530 defects with no spin gave a median of 0.99 times that limit, with four fifths between 0.78 and 1.22 times, and all between 0.3 and 2.5. Another 70 weak scatterers, whose limit is under 5 µΩ·cm, gave 0.8 to 2.3 times, and 34 that were run with spin 0.2 to 1.9. In semimetals and other hosts with few carriers, 46 gave 0.1 to 3.3 times. That leaves out the cases that we call unresolved and ten whose guests lay in another place, and no larger amount was compared. The functionals share these errors, so their spread is no bound on them. This method narrowly passed its lab check on crystals. r²SCAN (or PBEsol, for three with moments) was off by a factor of 1.32 on average, where our limit for passing is 1.35, against the measured residual resistivities of 21 crystals with 2 to 26% of vacancies or solutes. It gave 0.6 to 1.3 times the measured value, but 3.5 times for one nitride whose perfect crystal is unstable. It put in the right order all ten pairs that differ only in amount, and whose measured values differ by over 20%. None had interstitials or exchanged atoms, and none was of NiAl, TiN, Ru, Mo, Rh or Ir."], "members": [{"member": "2.9 for each 100 of all its sites", "r²SCAN": 27.8, "PBEsol": 28.4, "LDA": 28.7}, {"member": "5.8 for each 100 of all its sites", "r²SCAN": 64.6, "PBEsol": 65.8, "LDA": 66.5}, {"member": "12.0 for each 100 of all its sites", "r²SCAN": 114.0, "PBEsol": 114.0, "LDA": 115.0}], "agreement": {"margin": 2.0, "all methods": {"on_each_member's_sign": {"agree": 3, "disagree": 0}, "on_each_pair's_order": {"agree": 3, "disagree": 0}}, "PBEsol against r²SCAN": {"on_each_member's_sign": {"agree": 3, "disagree": 0}, "on_each_pair's_order": {"agree": 3, "disagree": 0}, "mean_difference": 0.6, "mean_absolute_difference_as_percent_of_the_mean_size": 0.9, "mean_absolute_difference_in_changes_between_members_as_percent_of_their_mean_size": 1.4}, "LDA against r²SCAN": {"on_each_member's_sign": {"agree": 3, "disagree": 0}, "on_each_pair's_order": {"agree": 3, "disagree": 0}, "mean_difference": 1.27, "mean_absolute_difference_as_percent_of_the_mean_size": 1.8, "mean_absolute_difference_in_changes_between_members_as_percent_of_their_mean_size": 1.2}}}]}